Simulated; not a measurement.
{"formula": "Ca4DyO(BO3)3", "space_group": "Cm", "property": "electric field gradients and quadrupole couplings", "method": {"name": "r²SCAN", "program": "our DFT code", "known_error": "In our tests on 74 crystals, 83 quadrupole couplings of various elements lay typically 10% from the measured ones, and within 25% four times in five, though small ones can be far off."}, "notes": ["The gradients are for atoms at rest. Vzz is the tensor's principal value of largest size. A coupling is the size of eQVzz/h, for the isotope's tabulated quadrupole moment Q (Stone, IAEA, INDC(NDS)-0833, 2021). A site's number counts its element's sites in the structure's order.", "Any hyperfine field from the 4f moments of Dy is left out.", "The remaining notes are on the crystal's structure and ground state.", "Dy is calculated as trivalent, with its 4f electrons held in the core, so their moment and levels are left out. Its PAW file is pslibrary's, regenerated with an added f projector that was set by agreement with VASP.", "The gap in r²SCAN is usually too narrow, but the 4f levels that are left out, above all Pr's and Tb's, can really lie inside a wide gap, and make the real one narrower still."], "caution": "Some of these results are doubtful; see the notes after them.", "values": {"sites": {"Ca1": {"Vzz_1e21_V_per_m2": 2.49, "asymmetry": 0.25, "isotope": "43Ca", "quadrupole_coupling_size_MHz": 2.46, "highest_NQR_line_MHz": 0.523}, "Ca2": {"Vzz_1e21_V_per_m2": 1.02, "asymmetry": 0.84, "isotope": "43Ca", "quadrupole_coupling_size_MHz": 1.01, "highest_NQR_line_MHz": 0.2}, "Dy": {"Vzz_1e21_V_per_m2": null}, "B1": {"Vzz_1e21_V_per_m2": 2.77, "asymmetry": 0.04, "Vzz_axis": "along c", "isotope": "11B", "quadrupole_coupling_size_MHz": 2.71, "highest_NQR_line_MHz": 1.36}, "B2": {"Vzz_1e21_V_per_m2": 2.69, "asymmetry": 0.1, "Vzz_axis": "at 90° to its shortest bond (to O)", "isotope": "11B", "quadrupole_coupling_size_MHz": 2.64, "highest_NQR_line_MHz": 1.32}, "O1": {"Vzz_1e21_V_per_m2": 0.63, "asymmetry": 0.83, "isotope": "17O", "quadrupole_coupling_size_MHz": 0.391, "highest_NQR_line_MHz": 0.106}, "O2": {"Vzz_1e21_V_per_m2": -5.97, "asymmetry": 0.73, "isotope": "17O", "quadrupole_coupling_size_MHz": 3.7, "highest_NQR_line_MHz": 1.02}, "O3": {"Vzz_1e21_V_per_m2": -5.75, "asymmetry": 0.58, "isotope": "17O", "quadrupole_coupling_size_MHz": 3.56, "highest_NQR_line_MHz": 1.01}, "O4": {"Vzz_1e21_V_per_m2": -5.92, "asymmetry": 0.58, "isotope": "17O", "quadrupole_coupling_size_MHz": 3.66, "highest_NQR_line_MHz": 1.04}, "O5": {"Vzz_1e21_V_per_m2": -5.16, "asymmetry": 0.66, "isotope": "17O", "quadrupole_coupling_size_MHz": 3.2, "highest_NQR_line_MHz": 0.895}, "O6": {"Vzz_1e21_V_per_m2": -5.03, "asymmetry": 0.98, "isotope": "17O", "quadrupole_coupling_size_MHz": 3.11, "highest_NQR_line_MHz": 0.826}}}, "structure": {"cell": {"a": 8.057, "b": 15.962, "c": 3.525, "beta": 101.24}, "sites": [["Ca", "4b", 0, 0.112, 0], ["Ca", "4b", 0.1206, 0.317, 0.3254], ["Dy", "2a", 0.3612, 0, 0.6748], ["B", "2a", 0.7315, 0, 0.372], ["B", "4b", 0.3085, 0.1937, 0.754], ["O", "2a", 0.1896, 0, 0.0958], ["O", "2a", 0.557, 0, 0.2755], ["O", "4b", 0.1498, 0.1727, 0.5572], ["O", "4b", 0.318, 0.4253, 0.4201], ["O", "4b", 0.3304, 0.2681, 0.9526], ["O", "4b", 0.4445, 0.1407, 0.7485]], "relaxed_in": "r²SCAN", "starting_structure": "a calculated one from the Open Quantum Materials Database"}, "ground_state": {"method": "r²SCAN", "program": "our DFT code", "energy_above_hull_meV_per_atom": 3, "magnetic_order_without_4f_moments": "none"}, "notes_on_the_results": {"notes": ["In 10²¹ V/m², Vzz comes out as −18.7 (asymmetry 0.44) at Dy. That isn't given as a value, since the 4f electrons are frozen as a round shell, which leaves out their own gradient.", "By Löwdin's projections, B1's p orbital along the axis of Vzz holds 0.55 electrons, and the two across it 0.65 each on average; B2's p orbital along the axis of Vzz holds 0.56 electrons, and the two across it 0.65 each on average. These counts move charge from anions to cations, so they compare only between sites with like neighbours, and to about 0.03 electron. In our tests an imbalance of under 0.2 electron followed the gradient poorly.", "Where the asymmetry is near 1, Vzz's sign and axis say little."]}, "run_times": {"this_property": ["Our DFT code, r²SCAN single point with electric field gradients (18 atoms, 192 k-points): 13 s on 16 vCPUs (AMD EPYC).", "Our DFT code, r²SCAN single point (18 atoms, 192 k-points): 20 s on 16 vCPUs (AMD EPYC).", "Together these used 8.8 vCPU-minutes."]}}